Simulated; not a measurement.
{"formula": "HfNiCu4", "space_group": "F-43m", "property": "electric field gradients and quadrupole couplings", "method": {"name": "r²SCAN", "program": "dft", "known_error": "In our tests on 74 crystals, 83 quadrupole couplings of various elements lay typically 10% from the measured ones, and within 25% four times in five, though small ones can be far off."}, "notes": ["The gradients are for atoms at rest. Vzz is the tensor's principal value of largest size. A coupling is the size of eQVzz/h, for the isotope's tabulated quadrupole moment Q (Stone, IAEA, INDC(NDS)-0833, 2021).", "Spin–orbit coupling is left out, which can move the gradients at and beside Hf. In our tests it moved some heavy elements' by next to nothing, and Bi's in Bi₂Se₃ by over half."], "values": {"sites": {"Hf": {"Vzz_1e21_V_per_m2": 0.0}, "Ni": {"Vzz_1e21_V_per_m2": 0.0}, "Cu": {"Vzz_1e21_V_per_m2": -2.63, "asymmetry": 0.0, "Vzz_axis": "along ⟨111⟩", "isotope": "63Cu", "quadrupole_coupling_size_MHz": 14.0, "highest_NQR_line_MHz": 7.01}}}, "structure": {"cell": {"a": 6.745}, "sites": [["Hf", "4a", 0, 0, 0], ["Ni", "4c", 0.25, 0.25, 0.25], ["Cu", "16e", 0.6242, 0.6242, 0.6242]], "relaxed_in": "r²SCAN", "starting_structure": "a calculated one from the Alexandria database"}, "ground_state": {"method": "r²SCAN", "program": "dft", "energy_above_hull_meV_per_atom": 42, "magnetic_order": "none"}, "notes_on_the_results": {"notes": ["Among the atoms of Cu, Vzz lies along 4 different directions.", "By Löwdin's projections, Cu's d orbitals hold 9.72 electrons, and dxy + dx²−y² − (dxz + dyz)/2 − dz² is −0.02, with z along the axis of Vzz. These counts move charge from anions to cations, so they compare only between sites with like neighbours, and to about 0.03 electron. A positive imbalance makes Vzz more positive, but uneven p orbitals, which aren't counted, often outweigh it."]}, "run_times": {"this_property": ["r²SCAN single point with electric field gradients, 2 runs (6 atoms): 23 s (14×14×14 k-mesh) and 36 s (17×17×17 k-mesh) on 4 vCPUs (AMD EPYC).", "r²SCAN single point (6 atoms, 11×11×11 k-mesh): 20 s on 4 vCPUs (AMD EPYC).", "Together these used 5.3 vCPU-minutes."]}}